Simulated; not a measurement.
{"formula": "LaV4Fe8", "space_group": "I4/mmm", "property": "plasma frequency and Fermi velocity", "method": {"name": "r²SCAN", "program": "The DFT code and BoltzTraP2 26.3.1", "known_error": "In our tests on 28 metals, its plasma frequencies missed the measured ones by 13% in the median and were mostly too high, most of all in the magnets Fe and FeSn, at 1.7 and 2.6 times the measured."}, "notes": ["BoltzTraP2 interpolated the bands from 1881 irreducible k-points. The sums over the Fermi surface are at 300 K, without spin–orbit coupling. The plasma frequency is Drude's, unscreened. All electrons are taken to have one mean free path λ, which isn't calculated. Correlations that make electrons heavier are left out.", "These are the figures of the magnetic order that is given, and can change much with that order.", "The remaining notes are on the crystal's structure and ground state.", "r²SCAN puts the magnetic metals Cr, Fe and Co too low in energy beside many of their compounds, so one that has been made can seem unstable, most of all where that element is among its competing phases.", "r²SCAN can give a metal moments that are too large, or that the real one lacks, and can choose the wrong order."], "values": {"plasma_frequency_eV": 2.28, "rms_fermi_velocity_1e5_m_per_s": 2.54, "resistivity_times_mean_free_path_1e-16_ohm_m2": 26.4, "lowest_plasma_frequency_eV": 2.07, "highest_plasma_frequency_eV": 2.65, "resistivity_times_mean_free_path_along_best_axis_1e-16_ohm_m2": 22.0, "resistivity_times_mean_free_path_along_worst_axis_1e-16_ohm_m2": 29.4, "spin_polarisation_of_current_percent": 62}, "structure": {"cell": {"a": 8.757, "c": 4.751}, "sites": [["La", "2a", 0, 0, 0], ["V", "8i", 0.36, 0, 0], ["Fe", "8f", 0.25, 0.25, 0.25], ["Fe", "8j", 0.267, 0.5, 0]], "relaxed_in": "r²SCAN", "starting_structure": "a guess, made by putting other elements into another crystal's structure, and relaxing or resizing it with learned potentials"}, "ground_state": {"method": "r²SCAN", "program": "dft", "energy_above_hull_meV_per_atom": 133, "magnetic_order": "ferrimagnetic"}, "notes_on_the_results": {"notes": ["The plasma frequency is 2.07 eV in the ab plane and 2.65 along c, with a root mean square of 2.28.", "The resistivity times λ is 29.4 × 10⁻¹⁶ Ω m² in the ab plane and 22.0 along c, with a harmonic mean of 26.4.", "The mean plasma frequency is 2.05 eV for the majority spin and 1.00 eV for the minority spin, which add in squares. In these sums the two spins have 0.32 and 0.11 states per eV and atom, with root-mean-square velocities of 2.67 and 2.16 × 10⁵ m/s. With one relaxation time, the current's spin polarisation is 62%, in favour of the majority spin."]}, "run_times": {"this_property": ["r²SCAN single point with band energies, 14 runs (13 atoms, 648 k-points, spin-polarised): from 29 s (bands at 51 k-points) to 50 s (bands at 320 k-points) on 16 vCPUs, summing to 9.8 min.", "BoltzTraP2, band interpolation and Boltzmann transport, 5 runs (13 atoms): from 5 s (16 bands, 51 irreducible k-points) to 35 s (16 bands, 1,881 irreducible k-points) on 4 vCPUs (AMD EPYC), summing to 61 s.", "Together these used 2.7 vCPU-hours."]}}